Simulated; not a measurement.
{"formula": "U3Fe2Ge7", "space_group": "Cmmm", "property": "Bader charges", "method": {"name": "r²SCAN, with Bader's analysis of the density", "program": "our DFT code", "known_error": "In our tests on over 100 crystals, our DFT code's and VASP's mean charges of an element differed by 0.01 e in the median, and by about 0.3 e at most, in perchlorates, where our DFT code's match a calculation with all the electrons."}, "notes": ["Sites are numbered by element in the order of the structure's list, and are given only where an element's atoms differ by 0.05 e or more.", "A Bader charge is not an oxidation state: in a salt it's usually smaller, and in an alloy it also counts how the atoms share the space.", "Our own script averages the atoms' charges, and gives any maximum of the density on a bond between two like atoms of a non-metal or metalloid to those atoms.", "Electrons between the atoms, as in an electride, count as an atom's unless the density has a maximum there.", "The values leave out spin–orbit coupling.", "The remaining notes are on the crystal's structure and ground state.", "r²SCAN puts the magnetic metals Cr, Fe and Co too low in energy beside many of their compounds, so one that has been made can seem unstable, most of all where that element is among its competing phases.", "A partly filled 5f shell has several states in r²SCAN, and a calculation can end in one that is up to 0.1 eV per atom above the lowest, with another gap and another ranking of the magnetic orders. In our tests, r²SCAN's volumes for metals with moments on uranium ran from 4% too small to 7% too large.", "DFT can miss strong correlation in the 5f bands of uranium, so the real states at the Fermi level may be quite different.", "r²SCAN can give a metal moments that are too large, or that the real one lacks, and can choose the wrong order."], "caution": "The crystal's structure or ground state is in some doubt; see the notes after the results.", "values": {"mean_charges_e": {"U": 1.45, "Fe": -0.23, "Ge": -0.55}, "charges_of_unlike_sites_e": {"Ge1": -0.49, "Ge2": -0.88, "Ge3": -0.38, "Ge4": -0.43}, "mean_basin_volumes_Å3": {"U": 21.2, "Fe": 13.1, "Ge": 18.9}}, "structure": {"cell": {"a": 4.166, "b": 25.148, "c": 4.246}, "sites": [["U", "2a", 0, 0, 0], ["U", "4j", 0, 0.3162, 0.5], ["Fe", "4i", 0, 0.1256, 0], ["Ge", "2c", 0.5, 0, 0.5], ["Ge", "4i", 0, 0.2193, 0], ["Ge", "4i", 0, 0.414, 0], ["Ge", "4j", 0, 0.0868, 0.5]], "relaxed_in": "r²SCAN", "starting_structure": "a measured one from the Crystallography Open Database"}, "ground_state": {"method": "r²SCAN", "program": "our DFT code", "energy_above_hull_meV_per_atom": 9, "magnetic_order": "ferrimagnetic"}, "repeats": [{"of": "Bader's analysis", "report": ["The program critic2 divided VASP's r²SCAN density of our DFT code's structure among the atoms by Bader's method.", "Bader charges, in e, as each element's mean: U +1.45, Fe −0.23 and Ge −0.55.", "Where an element's atoms differ, their charges by site are: Ge1 −0.51, Ge2 −0.88, Ge3 −0.38 and Ge4 −0.42."]}], "notes_on_the_results": {"notes": ["The remaining notes are on the crystal's structure and ground state.", "The ground state's moments on uranium are the spins alone, without the orbital moments that spin–orbit coupling brings. The real moments on uranium, and their order, may be quite different, and in many such metals they vanish."]}, "run_times": {"this_property": ["Our DFT code, r²SCAN single point with Bader charges (12 atoms, 480 k-points, spin-polarised): 1.9 min on 16 vCPUs (AMD EPYC)."]}}